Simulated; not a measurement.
{"formula": "AgRhO2", "space_group": "R-3m", "property": "point defect", "of": {"defect": "S on O's site"}, "method": {"name": "r²SCAN supercell at one k-point, searched from several starting structures in PBEsol, corrected for its size, and set against HSE06's band edges", "program": "VASP 6.6.1, with our DFT code for the band edges and the permittivity, and pydefect 0.10.1 for the correction", "known_error": "This sort of defect wasn't checked systematically, but donors' levels deeper than 0.1 eV were 0.4 eV from measured ones on average, and anion vacancies' 0.6 eV; formation energies were 0.5 eV off for Schottky and Frenkel pairs, nearly all in halides, and a like calculation of neutral oxygen vacancies was 0.8 eV off."}, "notes": ["Charges from +2 to −2 were calculated, in a supercell of 72 atoms whose images lie 9.9 Å apart. There, at one mean-value k-point, away from Γ, VASP relaxed 15 defect structures with PBEsol, and then, with r²SCAN, the best at each charge that the defect held. A relaxation stops, often at its first step in the second functional, once it is predicted to gain under 4 meV more in the first or 8 meV in the second, and that gain is counted. One that runs out of steps may have up to 50 meV left. The size correction (after Kumagai and Oba) uses a static permittivity of 11.8 to 12.4 by axis.", "O₂ is taken as no richer than at 1000 K and 1 bar, and all else is at 0 K.", "An electron that might trap itself beside it wasn't sought. Only the nearest neighbours are listed, so longer bonds may be left out.", "The remaining notes are on the crystal's structure and ground state.", "r²SCAN puts Cu's and Ag's filled d levels too high, so such a compound's gap is typically 0.8 to 1.5 eV too narrow, and can close."], "values": {"host_band_gap_eV": 2.11, "stable_charges": [0], "transition_levels": [], "formation_energy_with_fermi_level_at_valence_band_top_eV": {"0": 2.16}, "formation_energy_with_fermi_level_in_mid_gap_eV": 2.16, "growth_for_these_energies": {"favours_the_defect": "most", "chemical_potentials_from_elements_at_0_K_eV": {"S": -2.1, "O": -1.28}, "in_equilibrium_with": ["elemental Ag", "solid Rh₂O₃ from the Materials Project", "solid Ag₃SO₄ from our own calculations"]}}, "structure": {"cell": {"a": 3.075, "c": 18.684}, "sites": [["Ag", "3a", 0, 0, 0], ["Rh", "3b", 0, 0, 0.5], ["O", "6c", 0, 0, 0.1126]], "relaxed_in": "r²SCAN", "starting_structure": "a calculated one from the Materials Project"}, "ground_state": {"method": "r²SCAN", "program": "our DFT code", "energy_above_hull_meV_per_atom": 0, "magnetic_order": "none"}, "notes_on_the_results": {"notes": ["Aligned by the mean electrostatic potential, HSE06's valence-band top lies 0.87 eV below r²SCAN's, and its conduction-band bottom 0.42 eV above r²SCAN's, whose gap is 0.82 eV with the supercell's settings. Unless it is said below, a deep level stays put while those edges move, so its depth changes by that edge's shift.", "The defect is neutral at every Fermi level, with no level in the gap.", "At a charge of 0, it has 3 Rh at 2.19 Å and 1 Ag at 2.23 Å, where O had 3 Rh at 2.04 Å and 1 Ag at 2.10 Å."]}, "run_times": {"this_property": ["Our DFT code, r²SCAN single point (4 atoms, 256 k-points): 4 s on 4 vCPUs (AMD EPYC).", "Our DFT code, HSE06 single point with band energies (4 atoms, 432 k-points, bands at 4 k-points): 52 s on 16 vCPUs (AMD EPYC).", "Our DFT code, r²SCAN single point with band energies (4 atoms, 432 k-points, bands at 4 k-points): 4 s on 4 vCPUs (AMD EPYC).", "Our DFT code, r²SCAN DFPT Γ-point phonons, permittivity and Born charges with their ground state (4 atoms, 400 k-points, further k-points of its own for the field's response): 33 s on 4 vCPUs (Intel Xeon).", "pydefect, finite-size charge corrections, 12 runs: 2 to 3 s each on 4 vCPUs, summing to 33 s.", "Its runs, timed or not, include those on the perfect crystal, and any on an element, but not those behind its hull of competing phases."]}}